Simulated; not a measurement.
{"formula": "NaNiInCl6", "space_group": "P-31c", "property": "refractive index and optical absorption", "method": {"name": "r²SCAN+U by independent particles, moved to HSE06's gap, without excitons, local fields, phonons or spin–orbit coupling", "program": "dft", "known_error": "We have no test on magnets, and in our tests on 54 other crystals with direct gaps over 1.2 eV, it missed the refractive index measured below the gap by 3% on average."}, "notes": ["In a magnet one shift for all transitions is crude, and those within an ion's own shell, which colour many such crystals, are missing.", "Spin–orbit coupling, which is left out, may change the gap and this spectrum.", "The onsets share the error of HSE06's gap. In our tests on 44 magnetic insulators of 3d metals, HSE06 missed the measured gap, mostly an edge of absorption, by 0.7 eV on average, and was usually too wide.", "The remaining notes are on the crystal's structure and ground state.", "In our tests on five chlorides and bromides, the gap in r²SCAN with a U was up to 1.5 eV too narrow.", "r²SCAN+U can choose the wrong magnetic order, or give one to a crystal that really has none."], "caution": "The crystal's structure or ground state is in some doubt; see the notes after the results.", "structure": {"cell": {"a": 6.356, "c": 12.302}, "sites": [["Na", "2b", 0, 0, 0], ["Ni", "2c", "1/3", "2/3", 0.25], ["In", "2d", "2/3", "1/3", 0.25], ["Cl", "12i", 0.0128, 0.3655, 0.1362]], "relaxed_in": "r²SCAN+U (U = 2.4 eV on Ni)", "starting_structure": "a calculated one from the Alexandria database"}, "values": {"refractive_index_at_long_wavelengths": 1.77, "electronic_permittivity": 3.13, "refractive_index_at_589_nm": 1.8, "refractive_index_at_589_nm_by_polarisation": {"across c": 1.81, "along c": 1.78}, "birefringence_at_long_wavelengths": 0.031, "birefringence_at_589_nm": 0.035, "abbe_number": 37, "onset_of_direct_absorption_at_1_per_μm_eV": 4.88, "onset_above_band_gap_eV": 0.22, "onset_of_direct_absorption_at_10_per_μm_eV": 5.0, "direct_absorption_at_589_nm_per_μm": 0, "efficiency_of_an_ideal_solar_cell_0.5_μm_thick_by_direct_absorption_percent": 0.0}, "ground_state": {"method": "r²SCAN+U", "program": "dft", "energy_above_hull_meV_per_atom": 3, "magnetic_order": "ferromagnetic", "kind_of_order_is_decided_in_this_method": false}, "notes_on_the_results": {"notes": ["Every transition is moved up by 1.12 eV, which makes the least direct gap 4.87 eV, as in HSE06. The band gap in HSE06 is 4.66 eV, and without a phonon or the flip of a spin nothing is absorbed between the two.", "The transition across r²SCAN+U's least direct gap, at M, is weak: its Kane energy 2|p|²/m is 0.11 eV, as a mean over polarisations (0.16 across c and 0.00 along c). That is summed over the 4 transitions within about 0.03 eV of the lowest. The first transition at that point whose mean Kane energy is 1 eV or more lies 1.93 eV higher.", "The polarisations' onsets lie close together: their spread, from where one reaches 1 per μm to where all do, is 0.04 eV.", "Up to 12 eV, the mean ε₂, smoothed by 0.1 eV, has peaks of 0.67 at 5.1 eV, 1.8 at 6.1 eV, 2.4 at 7.1 eV and 4.9 at 9.9 eV.", "The remaining notes are on the crystal's structure and ground state.", "The magnetic order is undecided, since the lowest states are too close to rank with confidence."]}, "run_times": {"this_property": ["HSE06 single point with band energies (18 atoms, 18 k-points, bands at 4 k-points, spin-polarised): 98 s on 16 vCPUs (Intel Xeon).", "r²SCAN+U single point with independent-particle optics (18 atoms, 108 k-points, 174 bands, k·p interpolation between the k-points, spin-polarised): 76 s on 16 vCPUs (Intel Xeon).", "r²SCAN+U single point with independent-particle optics (18 atoms, 108 k-points, 1 k-point for the optics, 51 empty bands, spin-polarised): 43 s on 16 vCPUs (Intel Xeon).", "Together these used 58 vCPU-minutes."]}}